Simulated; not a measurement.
{"property": "binding energies and charge levels of a defect pair", "host": "diamond", "formula": "C", "space_group": "Fd-3m", "defect": "B on a site of C next to O on a site of C", "symbol": "B_C–O_C", "method": "The defects' values and the gaps are calculated by DFT, and not measured. The main ones are the hybrid HSE06's, with r²SCAN's beside them where those were obtained. The program is the DFT code, a plane-wave PAW code, at 420 eV, with one mean-value k-point in each supercell. In every functional the cell is held at r²SCAN's lattice, and the host's sites and the distances between them are r²SCAN's. At each charge r²SCAN relaxed many starts in the small cell (sites, bonds made or broken, spins and random moves), and the best of those in the main cell. HSE06 then relaxed the best few at the charges that might be stable, with further starts where a carrier might settle on one atom. In the main cell the lowest states' energies add r²SCAN's change from that k-point to a 2×2×2 mesh. Charged cells have Kumagai and Oba's correction (Phys. Rev. B 89, 195205), by our own code, with the static permittivity. Band edges are the perfect crystal's in the same functional, a hybrid's from a coarse mesh plus r²SCAN's change to a fine one, and they aren't shifted to the measured gap. As a check of the size, r²SCAN's lowest structures were relaxed again in the large cell. There is no spin–orbit coupling, dispersion term or vibrational energy. Each run's spin is collinear and fixed. Open shells with no net spin were tried only on dangling bonds in a covalent crystal, or where some moments had turned over by themselves. Holes on separate anions were mostly tried only with parallel spins, so their net spin is undecided.", "known_error": "Against 60 measured levels of pairs, most of them in Si and none a deep one in an oxide, this method's HSE06 missed by 0.09 eV on average and by at most 0.42, so close levels or spins may be in the wrong order, and 14 of the 60 came out metastable or at or beyond a band's edge. Against 18 measured binding energies HSE06 missed by 0.21 eV on average and by at most 0.74, nearly always binding too strongly. Other functionals' values weren't checked against measurements. Levels in wide-gap oxides and nitrides are probably less sure, since they move with the share of exact exchange. The large cell moved about 95% of r²SCAN's levels and bindings by 0.09 eV or less, though it tends to move a layered host's further. Searching 61 defects again, with three times the random moves, found a lower state in HSE06 for 5 of them, by 0.2 to 0.5 eV, and at 7 of 183 stable charges.", "definitions": "The two parts are nearest neighbours of their kinds of site, and an interstitial lies beside its partner or on an atom beside it. A binding energy is the separate parts' energy less the pair's, so it's positive where they attract. At a fixed charge the parts share it in the cheapest way that their counted states allow, which may leave a hole (h⁺) or an electron (e⁻) to the crystal. At a given Fermi level each has its own stable charge, and electrons come and go at that level. A neutral defect is the lowest of its neutral state and its charged ones with their carriers given to the crystal, at the band's edge or self-trapped. Each charge has the lowest sites, shape and spin that were found for it, so a level may join states on unlike sites. Levels are thermodynamic. Stable charges, structures and unlabelled values are HSE06's. A level at or just beyond an edge is of a localised state, and may lie inside the real gap, above all where HSE06's is too narrow. Another functional's values are for the same charges, from its own valence band, and may lie outside its own gap. They're left out where no such state was obtained in it, or its lowest isn't counted. A state isn't counted if a carrier has over 30% of its weight spread on the far half of the atoms, so shallow, hydrogen-like levels are missing, and such a donor or acceptor shows as charged across the gap. Nor is one in which the host breaks down at an extreme charge, by joining its anions with more holes than the parts bring or by further atoms leaving their sites, though most that have a milder charge's shape do count, as do most pairs with v_O at +2. Such states weren't searched in full. A state's energy is its cell's less the perfect cell's, with its electrons exchanged at the valence band's top and no reservoir for its atoms. Its nearest atoms are in Å from its middle. An atom's moment is the spin in its share of the cell, which can be a neighbour's dangling bond's. A small v is a vacancy.", "notes_with_values_in_HSE06_unless_they_name_another_method": ["Some of these results are doubtful; see the notes after them."], "band_gap_eV": {"HSE06": 5.3, "r2SCAN": 4.36}, "binding_energies": {"at_fixed_charge": [{"reaction": "B_C(-1) + O_C(+2) → B_C–O_C(+1)", "binding_eV": {"HSE06": 3.79, "r2SCAN": 3.65, "r2SCAN_in_the_large_cell": 3.65}}, {"reaction": "B_C(-1) + O_C(+1) → B_C–O_C(0)", "binding_eV": {"HSE06": 2.84, "r2SCAN": 2.77, "r2SCAN_in_the_large_cell": 2.78}}, {"reaction": "B_C(-1) + O_C(0) → B_C–O_C(-1)", "binding_eV": {"HSE06": 1.41, "r2SCAN": 1.44, "r2SCAN_in_the_large_cell": 1.44}}, {"reaction": "B_C(-1) + O_C(-1) → B_C–O_C(-2)", "binding_eV": {"HSE06": 0.54, "r2SCAN": 0.59, "r2SCAN_in_the_large_cell": 0.58}}], "by_fermi_level_in_HSE06": [{"fermi_level": "the valence band's top", "reaction": "B_C(-1) + O_C(+2) → B_C–O_C(+1)", "binding_eV": {"HSE06": 3.79}}, {"fermi_level": "mid-gap", "reaction": "B_C(-1) + O_C(0) → B_C–O_C(0) + e⁻", "binding_eV": {"HSE06": 2.26}}, {"fermi_level": "the conduction band's bottom", "reaction": "B_C(-1) + O_C(-2) → B_C–O_C(-2) + e⁻", "binding_eV": {"HSE06": 0.42}}], "between_neutral_defects_in_HSE06": {"binding_eV": {"HSE06": 4.91}, "with_their_carriers_in_the_crystal": ["B_C(-1)"]}, "further_apart_in_r2SCAN": {"charge": 1, "about": "Some pairings beyond nearest neighbours, on the nearest pair's kinds of site, each relaxed once at its spin, with no search. A negative energy means that it's bound more strongly.", "pairings": [{"sites_apart_Å": 2.52, "energy_above_the_nearest_pair_eV": {"r2SCAN": 1.75}}, {"sites_apart_Å": 2.95, "energy_above_the_nearest_pair_eV": {"r2SCAN": 1.98}}, {"sites_apart_Å": 3.56, "energy_above_the_nearest_pair_eV": {"r2SCAN": 2.3}}]}}, "stable_charges_in_HSE06": [1, 0, -1, -2], "charge_transition_levels": [{"transition": "(+1/0)", "above_valence_band_eV": {"HSE06": 1.28, "r2SCAN": 0.79, "r2SCAN_in_the_large_cell": 0.77}, "below_conduction_band_in_HSE06_eV": 4.02}, {"transition": "(0/-1)", "above_valence_band_eV": {"HSE06": 3.5, "r2SCAN": 2.85, "r2SCAN_in_the_large_cell": 2.84}, "below_conduction_band_in_HSE06_eV": 1.8}, {"transition": "(-1/-2)", "above_valence_band_eV": {"HSE06": 4.99, "r2SCAN": 4.38, "r2SCAN_in_the_large_cell": 4.37}, "below_conduction_band_in_HSE06_eV": 0.32}], "parts_alone": {"B_C": {"stable_charges_in_HSE06": [-1], "charge_transition_levels": []}, "O_C": {"stable_charges_in_HSE06": [2, 1, 0, -1, -2], "charge_transition_levels": [{"transition": "(+2/+1)", "above_valence_band_eV": {"HSE06": 0.33, "r2SCAN": -0.09, "r2SCAN_in_the_large_cell": -0.11}, "below_conduction_band_in_HSE06_eV": 4.97}, {"transition": "(+1/0)", "above_valence_band_eV": {"HSE06": 2.07, "r2SCAN": 1.52, "r2SCAN_in_the_large_cell": 1.51}, "below_conduction_band_in_HSE06_eV": 3.23}, {"transition": "(0/-1)", "above_valence_band_eV": {"HSE06": 4.11, "r2SCAN": 3.53, "r2SCAN_in_the_large_cell": 3.51}, "below_conduction_band_in_HSE06_eV": 1.19}, {"transition": "(-1/-2)", "above_valence_band_eV": {"HSE06": 5.18, "r2SCAN": 4.61, "r2SCAN_in_the_large_cell": 4.56}, "below_conduction_band_in_HSE06_eV": 0.12}]}}, "states": [{"method": "HSE06, with r²SCAN's change to the finer mesh in its energy", "charge": 1, "stable_for_fermi_levels_eV": [0.0, 1.28], "net_spin_μB": 0, "structure": "One B lies on a 4-fold site of C, with 3 C at 1.56 Å and 1 O at 1.71 Å. One O lies on a 4-fold site of C, with 3 C at 1.61 Å and 1 B at 1.71 Å. Those two atoms are 1.71 Å apart.", "energy_eV": {"HSE06": -217.652}, "of_which_Kumagai_Oba_correction_eV": 0.295, "nearest_atoms": ["B 0.49 -0.49 0.49", "O -0.49 0.49 -0.49", "C -0.49 -1.35 1.35", "C 1.35 0.49 1.35", "C 1.35 -1.35 -0.49", "C -1.40 -0.48 -1.40", "C 0.48 1.40 -1.40", "C -1.40 1.40 0.48"]}, {"method": "HSE06, with r²SCAN's change to the finer mesh in its energy", "charge": 0, "stable_for_fermi_levels_eV": [1.28, 3.5], "net_spin_μB": 1, "structure": "One B lies on a 4-fold site of C, with 3 C at 1.56 to 1.58 Å and 1 O at 1.58 Å. One O lies on a 4-fold site of C, with 2 C at 1.48 Å and 1 B at 1.58 Å. Those two atoms are 1.58 Å apart. Its largest moments, in μB, are 0.67 on C and 0.10 on O.", "energy_eV": {"HSE06": -216.368}, "of_which_Kumagai_Oba_correction_eV": 0, "nearest_atoms": ["B 0.41 -0.55 0.41", "O -0.41 0.55 -0.41", "C 0.40 1.29 -1.40", "C -1.40 1.29 0.40", "C 1.30 0.37 1.30", "C -0.56 -1.45 1.26", "C 1.26 -1.45 -0.56", "C -1.58 -0.73 -1.58"]}, {"method": "HSE06, with r²SCAN's change to the finer mesh in its energy", "charge": -1, "stable_for_fermi_levels_eV": [3.5, 4.99], "net_spin_μB": 0, "structure": "One B lies on a 4-fold site of C, with 1 O at 1.47 Å and 3 C at 1.57 to 1.61 Å. One O lies 0.32 Å from a 4-fold site of C, with 1 C at 1.36 Å and 1 B at 1.47 Å. Those two atoms are 1.47 Å apart. Its largest moments, in μB, are -0.62 on C and 0.62 on C. With opposed moments it may be a broken-symmetry stand-in, in which case the true spin state and the gaps to other spins may differ.", "energy_eV": {"HSE06": -212.866}, "of_which_Kumagai_Oba_correction_eV": 0.322, "nearest_atoms": ["B 0.32 -0.47 0.47", "O -0.32 0.47 -0.47", "C 0.36 1.30 -1.30", "C 1.19 0.44 1.41", "C 1.19 -1.41 -0.44", "C -0.66 -1.36 1.36", "C -1.68 -0.65 -1.44", "C -1.68 1.44 0.65"], "next_state_found": {"method": "HSE06, with r²SCAN's change to the finer mesh in its energy", "higher_by_eV": {"HSE06": 0.03}, "net_spin_μB": 2, "structure": "One B lies on a 4-fold site of C, with 1 O at 1.47 Å and 3 C at 1.57 to 1.61 Å. One O lies 0.32 Å from a 4-fold site of C, with 1 C at 1.36 Å and 1 B at 1.47 Å. Those two atoms are 1.47 Å apart. Its largest moments, in μB, are 0.64 on C, 0.64 on C and 0.26 on O."}}, {"method": "HSE06, with r²SCAN's change to the finer mesh in its energy", "charge": -2, "stable_for_fermi_levels_eV": [4.99, 5.3], "net_spin_μB": 1, "structure": "One B lies on a 4-fold site of C, with 1 O at 1.44 Å and 3 C at 1.57 to 1.61 Å. One O lies 0.42 Å from a 4-fold site of C, with 1 C at 1.33 Å and 1 B at 1.44 Å. Those two atoms are 1.44 Å apart. Its largest moments, in μB, are 0.58 on C and 0.13 on O.", "energy_eV": {"HSE06": -207.881}, "of_which_Kumagai_Oba_correction_eV": 1.232, "nearest_atoms": ["B 0.29 -0.50 0.43", "O -0.29 0.50 -0.43", "C 0.33 1.27 -1.33", "C 1.16 0.39 1.38", "C 1.14 -1.45 -0.48", "C -0.71 -1.40 1.32", "C -1.73 1.39 0.61", "C -1.74 -0.69 -1.48"]}, {"method": "HSE06, with r²SCAN's change to the finer mesh in its energy", "charge": -3, "stable_for_fermi_levels_eV": null, "net_spin_μB": 0, "structure": "One B lies on a 4-fold site of C, with 1 O at 1.40 Å and 3 C at 1.57 to 1.62 Å. One O lies 0.47 Å from a 4-fold site of C, with 1 C at 1.30 Å and 1 B at 1.40 Å. Those two atoms are 1.40 Å apart.", "energy_eV": {"HSE06": -201.894}, "of_which_Kumagai_Oba_correction_eV": 2.745}], "search": {"charges_tried": [-3, -2, -1, 0, 1, 2, 3], "r2SCAN_relaxations_in_the_small_cell": 246, "r2SCAN_relaxations_in_the_main_cell": 20, "HSE06_relaxations": 14}, "host_crystal": {"lattice": "relaxed in r²SCAN", "primitive_cell_Å": ["0.0000 1.7800 -1.7800", "-1.7800 -1.7800 0.0000", "0.0000 1.7800 1.7800"], "atoms_Å": ["C -1.3350 0.4450 -1.3350", "C -0.4450 1.3350 1.3350"], "static_permittivity_in_r2SCAN_xx_yy_zz": [5.8, 5.8, 5.8], "supercells": {"small": {"atoms": 96, "nearest_image_Å": 8.7}, "main": {"atoms": 216, "nearest_image_Å": 10.7, "matrix": [[-3, 0, 3], [-3, 0, -3], [-3, -6, -3]], "k_point": [0.23, -0.23, -0.25]}, "large": {"atoms": 512, "nearest_image_Å": 14.2}}}, "notes_on_the_results": {"notes_with_values_in_HSE06_unless_they_name_another_method": ["B_C–O_C(-1) has another spin within 0.1 eV, so its spin is undecided.", "B_C(0) has a state whose carrier is too diffuse for this cell (32% of it is on the far half of the atoms), which isn't counted. As the cell gives it, it would be stable by up to 0.30 eV, so a level near that band may be missing.", "O_C(0) has another spin within 0.1 eV, so its spin is undecided."]}, "run_times": ["search of many r²SCAN relaxations, four at a time, in the small cell, 11 runs (96 atoms): 197 to 663 s each on 16 vCPUs (AMD EPYC).", "r²SCAN relaxation, in the main cell, 24 runs: 29 to 120 s each on 8 vCPUs (AMD EPYC, Intel Xeon).", "HSE06 band edges, in the primitive cell (2 atoms): 8 s on 32 vCPUs (AMD EPYC).", "r²SCAN band edges, in the primitive cell, 2 runs (2 atoms): 6 to 27 s each on 32 vCPUs (AMD EPYC).", "HSE06 relaxation, in the main cell, 15 runs: 4 to 13 s each on one H100.", "r²SCAN single point, in the main cell on 2×2×2 k-points, 19 runs: 35 to 106 s each on 16 vCPUs (AMD EPYC).", "r²SCAN single point, in the main cell, 7 runs: 24 to 48 s each on 8 vCPUs (AMD EPYC).", "r²SCAN relaxation, in the large cell: 44 s on 32 vCPUs (AMD EPYC).", "r²SCAN relaxation, in the large cell, 4 runs: 5 to 8 s each on one H100."]}